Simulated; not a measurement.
{"formula": "Zr2N2Te", "space_group": "P6_3/mmc", "property": "band gap", "method": {"name": "HSE06, without phonons or spin–orbit coupling, but for the values that name the coupling", "program": "dft", "known_error": "In our tests HSE06 closed several narrow gaps, of up to 0.3 eV, and an optical one of 0.75 eV. A zero can also be false where the real crystal has a lower symmetry."}, "notes": ["The calculation keeps the crystal's symmetry, so it could miss a gap that needs orbitals or charges to order, or atoms to pair."], "values": {"band_gap_eV": 0.0, "band_gap_with_spin_orbit_eV": 0.0}, "structure": {"cell": {"a": 3.704, "c": 14.097}, "sites": [["Zr", "4f", "1/3", "2/3", 0.0906], ["N", "4f", "1/3", "2/3", 0.5625], ["Te", "2b", 0, 0, 0.25]], "relaxed_in": "r²SCAN", "starting_structure": "a calculated one, made by putting other elements into a structure from the Materials Project or the Crystallography Open Database and relaxing it with the learned potential PET-OMat"}, "ground_state": {"method": "r²SCAN", "program": "dft", "energy_above_hull_meV_per_atom": 0, "band_gap_eV": 0.0, "band_gap_with_spin_orbit_eV": 0.0, "magnetic_order": "none"}, "notes_on_the_results": {"notes": ["The valence and conduction bands overlap, by at least 0.42 eV.", "When HSE06 is made self-consistent with spin–orbit coupling, any gap is still under 0.05 eV."]}, "run_times": {"this_property": ["HSE06 single point with band energies (10 atoms, 128 k-points, bands at 2 k-points): 64 s on 16 vCPUs (AMD EPYC).", "HSE06+SOC single point with band energies (10 atoms, 128 k-points, bands at 1 k-point): 3.2 min on 32 vCPUs (AMD EPYC).", "Together these used 2.0 vCPU-hours."]}}